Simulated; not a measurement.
{"formula": "Y2Ru5B4", "space_group": "Fmmm", "property": "electric field gradients and quadrupole couplings", "method": {"name": "r²SCAN", "program": "dft", "known_error": "In our tests on 74 crystals, 83 quadrupole couplings of various elements lay typically 10% from the measured ones, and within 25% four times in five, though small ones can be far off."}, "notes": ["The gradients are for atoms at rest. Vzz is the tensor's principal value of largest size. A coupling is the size of eQVzz/h, for the isotope's tabulated quadrupole moment Q (Stone, IAEA, INDC(NDS)-0833, 2021). A site's number counts its element's sites in the structure's order."], "caution": "Some of these results are doubtful; see the notes after them.", "structure": {"cell": {"a": 5.493, "b": 9.487, "c": 11.521}, "sites": [["Y", "8i", 0, 0, 0.3591], ["Ru", "4a", 0, 0, 0], ["Ru", "8e", 0.25, 0.25, 0], ["Ru", "8f", 0.25, 0.25, 0.25], ["B", "16m", 0, 0.1651, 0.1314]], "relaxed_in": "r²SCAN", "starting_structure": "a calculated one from the Alexandria database"}, "values": {"sites": {"Y": {"Vzz_1e21_V_per_m2": -9.29, "asymmetry": 0.4}, "Ru1": {"Vzz_1e21_V_per_m2": -8.29, "asymmetry": 0.99, "isotope": "101Ru", "quadrupole_coupling_size_MHz": 92.3, "highest_NQR_line_MHz": 24.5}, "Ru2": {"Vzz_1e21_V_per_m2": 8.14, "asymmetry": 0.16, "isotope": "101Ru", "quadrupole_coupling_size_MHz": 90.5, "highest_NQR_line_MHz": 27.0}, "Ru3": {"Vzz_1e21_V_per_m2": 13.4, "asymmetry": 0.63, "isotope": "101Ru", "quadrupole_coupling_size_MHz": 149, "highest_NQR_line_MHz": 42.0}, "B": {"Vzz_1e21_V_per_m2": 0.99, "asymmetry": 0.43, "Vzz_axis": "at 85° to its shortest bond (to Ru)", "isotope": "11B", "quadrupole_coupling_size_MHz": 0.97, "highest_NQR_line_MHz": 0.5}}}, "ground_state": {"method": "r²SCAN", "program": "dft", "energy_above_hull_meV_per_atom": 24, "magnetic_order": "none"}, "notes_on_the_results": {"notes": ["By Löwdin's projections, B's p orbital along the axis of Vzz holds 0.77 electrons, and the two across it 0.86 each on average. These counts move charge from anions to cations, so they compare only between sites with like neighbours, and to about 0.03 electron. In our tests an imbalance of under 0.2 electron followed the gradient poorly.", "At Y, Ru1, Ru2 and Ru3, a coarser mesh of k-points may change the gradient by up to a quarter, or by 0.04 × 10²¹ V/m² where it is small.", "Where the asymmetry is near 1, Vzz's sign and axis say little."]}, "run_times": {"this_property": ["r²SCAN single point with electric field gradients, 2 runs (11 atoms): 8 s (9×9×9 k-mesh) and 17 s (1,372 k-points) on 16 vCPUs (AMD EPYC).", "r²SCAN single point (11 atoms, 9×9×9 k-mesh): 12 s on 16 vCPUs (AMD EPYC).", "Together these used 9.9 vCPU-minutes."]}}